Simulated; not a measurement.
{"formula": "Tl2IBr", "space_group": "P4/mmm", "property": "spin–orbit splittings at the band edges", "method": {"name": "r²SCAN with spin–orbit coupling", "program": "dft", "known_error": "In our tests on 11 semiconductors with no atom heavier than tellurium, r²SCAN's split-off energies were typically 5% under the measured ones (in Carrier and Wei, arXiv:cond-mat/0403409), while its gaps are usually too narrow, and its spin splittings have had only one test against measurement (Sakano et al., arXiv:1205.3005)."}, "notes": ["The bands, and so the gap, were made self-consistent with spin–orbit coupling, with no atom moved.", "The crystal has an inversion, which with time reversal keeps every level twofold, so no band's spins are split.", "The remaining notes are on the crystal's structure and ground state.", "Without spin–orbit coupling, the gap in r²SCAN+rVV10 of a halide of Tl or Pb is typically about 10% too narrow.", "With spin–orbit coupling a gap in r²SCAN+rVV10 is usually too narrow, so it needn't be nearer the real one than the gap without."], "caution": "The crystal's structure or ground state is in some doubt; see the notes after the results.", "structure": {"cell": {"a": 4.806, "c": 6.802}, "sites": [["Tl", "1a", 0, 0, 0], ["Tl", "1d", 0.5, 0.5, 0.5], ["I", "1b", 0, 0, 0.5], ["Br", "1c", 0.5, 0.5, 0]], "relaxed_in": "r²SCAN+rVV10", "starting_structure": "a calculated one from the Open Quantum Materials Database"}, "values": {"r²SCAN_gap_without_the_coupling_eV": 2.0, "r²SCAN_gap_with_the_coupling_eV": 1.67, "valence_top_at": "R", "conduction_bottom_at": "R", "valence_spin_splitting_meV": 0, "valence_spin_splitting_coefficient_α_eV_Å": 0, "conduction_spin_splitting_meV": 0, "conduction_spin_splitting_coefficient_α_eV_Å": 0}, "ground_state": {"method": "r²SCAN+rVV10", "program": "dft", "energy_above_hull_meV_per_atom": 46, "magnetic_order": "none"}, "notes_on_the_results": {"notes": ["Without the coupling, neither edge is a threefold level that lies clear of the other bands, so no split-off energy is given.", "The remaining notes are on the crystal's structure and ground state.", "Another structure of this formula, one from Alexandria in space group R-3m, lies 18 meV per atom below the crystal."]}, "run_times": {"this_property": ["r²SCAN single point, 2 runs (4 atoms): 4 s (256 k-points) and 5 s (64 k-points) on 4 vCPUs (Intel Xeon).", "r²SCAN single point with band energies, 2 runs (4 atoms, 64 k-points): 4 s (bands at 13 k-points) and 5 s (bands at 61 k-points) on 4 vCPUs (Intel Xeon).", "r²SCAN+SOC single point with band energies (4 atoms, 64 k-points, with a search for the band edges over many further k-points): 6 s on 16 vCPUs (Intel Xeon).", "Together these used 2.8 vCPU-minutes."]}}